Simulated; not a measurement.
{"formula": "Ti5MnRu4", "space_group": "P4/mmm", "property": "Mössbauer parameters", "of": {"nucleus": "99Ru"}, "method": {"name": "r²SCAN", "program": "dft", "known_error": "In our tests its isomer shifts missed 11 measured ones by 0.06 mm/s on average, of a range of 1.9."}, "notes": ["The parameters are for atoms at rest. Velocities are for the γ ray of 89.4 keV. The coupling is eQVzz, for the excited level's tabulated quadrupole moment Q of +231 mb (Stone, IAEA, INDC(NDS)-0833, 2021). A site's number counts its element's sites in the structure's order.", "The hyperfine field rests on the calculated magnetic order, leaves out its orbital and dipolar parts, which can be as large, and isn't given as a value. In our tests on two oxides, with parallel spins, it was 0.9 and 2.9 times the measured one.", "The isomer shift is against Ru metal, from the density at the nucleus by a straight line that is fitted to the measured shifts of 11 sites. Four of those are complex ions, which we calculated in salts of our own choice. We haven't compared this nucleus's calculated couplings with measured ones.", "The gradients are those of the magnetic state, whose order, uneven filling of the orbitals or slight distortion can give a site a gradient or an asymmetry that the structure's symmetry forbids.", "The remaining notes are on the crystal's structure and ground state.", "r²SCAN can give a metal moments that are too large, or that the real one lacks, and can choose the wrong order."], "caution": "The crystal's structure or ground state is in some doubt; see the notes after the results.", "structure": {"cell": {"a": 3.053, "c": 15.287}, "sites": [["Ti", "1a", 0, 0, 0], ["Ti", "2g", 0, 0, 0.2018], ["Ti", "2g", 0, 0, 0.4027], ["Mn", "1d", 0.5, 0.5, 0.5], ["Ru", "2h", 0.5, 0.5, 0.1004], ["Ru", "2h", 0.5, 0.5, 0.3012]], "relaxed_in": "r²SCAN", "starting_structure": "a calculated one from the Open Quantum Materials Database"}, "values": {"sites": {"Ru1": {"isomer_shift_mm_per_s": 0.04, "quadrupole_coupling_mm_per_s": 0.04, "Vzz_1e21_V_per_m2": 0.5, "asymmetry": 0, "Vzz_axis": "along c", "contact_hyperfine_field_T": null}, "Ru2": {"isomer_shift_mm_per_s": 0.05, "quadrupole_coupling_mm_per_s": 0.02, "Vzz_1e21_V_per_m2": 0.22, "asymmetry": 0, "Vzz_axis": "along c", "contact_hyperfine_field_T": null}}, "mean_isomer_shift_mm_per_s": 0.05}, "ground_state": {"method": "r²SCAN", "program": "dft", "energy_above_hull_meV_per_atom": 5, "magnetic_order": "ferromagnetic", "kind_of_order_is_decided_in_this_method": false}, "notes_on_the_results": {"notes": ["At Ru1 the calculation gives a contact hyperfine field of −0.8 T, counted as positive along the crystal's net spin moment.", "At Ru2 the calculation gives a contact hyperfine field of −2.1 T, counted as positive along the crystal's net spin moment.", "By Löwdin's projections, Ru1's d orbitals hold 7.43 electrons, and dxy + dx²−y² − (dxz + dyz)/2 − dz² is 0.00, with z along the axis of Vzz; Ru2's d orbitals hold 7.44 electrons, and dxy + dx²−y² − (dxz + dyz)/2 − dz² is +0.01, with z along the axis of Vzz. These counts move charge from anions to cations, so they compare only between sites with like neighbours, and to about 0.03 electron. A positive imbalance makes Vzz more positive, but uneven p orbitals, which aren't counted, often outweigh it.", "The remaining notes are on the crystal's structure and ground state.", "The magnetic order is undecided, since the lowest states are too close to rank with confidence."]}, "run_times": {"this_property": ["r²SCAN single point with electric field gradients, 2 runs (10 atoms, spin-polarised): 55 s (1,350 k-points) and 97 s (2,888 k-points) on 16 vCPUs (AMD EPYC).", "r²SCAN single point (10 atoms, 676 k-points, spin-polarised): 39 s on 16 vCPUs (AMD EPYC).", "Together these used 51 vCPU-minutes."]}}